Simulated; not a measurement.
{"formula": "ZnNi4O5", "space_group": "C2/m", "property": "band gap", "method": {"name": "HSE06, without phonons or spin–orbit coupling", "program": "dft", "known_error": "In our tests on 44 magnetic insulators of 3d metals, HSE06 missed the measured gap, mostly an edge of absorption, by 0.7 eV on average, and was usually too wide."}, "notes": ["Whether the gap is direct is judged in the zone of the magnetic cell, which is twice as large as the crystal's primitive cell and folds its bands.", "Excitations within a partly filled d shell can absorb light far below this gap.", "The remaining notes are on the crystal's structure and ground state.", "r²SCAN+U can choose the wrong magnetic order, or give one to a crystal that really has none."], "structure": {"cell": {"a": 9.851, "b": 2.973, "c": 7.268, "beta": 119.47}, "sites": [["Zn", "2a", 0, 0, 0], ["Ni", "4i", 0.2002, 0, 0.7989], ["Ni", "4i", 0.4004, 0, 0.5996], ["O", "2c", 0, 0, 0.5], ["O", "4i", 0.2009, 0, 0.3021], ["O", "4i", 0.3989, 0, 0.1022]], "relaxed_in": "r²SCAN+U (U = 2.4 eV on Ni)", "starting_structure": "a calculated one from the Materials Project"}, "values": {"band_gap_eV": 3.9, "gap_type": "indirect", "least_direct_gap_eV": 3.97, "sizes_of_the_largest_moments_within_atomic_spheres_μB": {"Ni": 1.69}}, "ground_state": {"method": "r²SCAN+U", "program": "dft", "energy_above_hull_meV_per_atom": 25, "band_gap_eV": 2.87, "magnetic_order": "antiferromagnetic"}, "run_times": {"this_property": ["HSE06 single point with band energies (20 atoms, 60 k-points, bands at 5 k-points, spin-polarised): 5.5 min on 16 vCPUs (AMD EPYC)."]}}